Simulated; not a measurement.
{"formula": "Ca4PdPt", "space_group": "P4/mmm", "property": "electric field gradients and quadrupole couplings", "method": {"name": "r²SCAN", "program": "dft", "known_error": "In our tests on 74 crystals, 83 quadrupole couplings of various elements lay typically 10% from the measured ones, and within 25% four times in five, though small ones can be far off."}, "notes": ["Spin–orbit coupling is left out, which can move the gradients at and beside Pt. In our tests it moved some heavy elements' by next to nothing, and Bi's in Bi₂Se₃ by over half."], "caution": "Some of these results are doubtful; see the notes after them.", "values": {"sites": null}, "structure": {"cell": {"a": 4.935, "c": 6.986}, "sites": [["Ca", "4i", 0, 0.5, 0.253], ["Pd", "1a", 0, 0, 0], ["Pt", "1d", 0.5, 0.5, 0.5]], "relaxed_in": "r²SCAN", "starting_structure": "a calculated one from the Alexandria database"}, "ground_state": {"method": "r²SCAN", "program": "dft", "energy_above_hull_meV_per_atom": 46, "magnetic_order": "none"}, "notes_on_the_results": {"notes": ["The gradients are for atoms at rest. Vzz is the tensor's principal value of largest size, in 10²¹ V/m², and η its asymmetry. None is given as a value, since a gradient at Pt didn't settle.", "The gradient at Pt didn't settle, since its Vzz of about −0.30 changes by 0.25 on a coarser mesh of k-points.", "Vzz at other sites: Ca +0.27 (with η = 0.91, so of unsure sign), Pd +0.22. Vzz at Pd is unsure, since it changes much with the k-points.", "At another element's site that isn't called unsure, a coarser mesh of k-points may change the gradient by up to a quarter, or by 0.04 × 10²¹ V/m² where it is small."]}, "run_times": {"this_property": ["r²SCAN single point with electric field gradients (6 atoms, 2,304 k-points, 800 eV cutoff): 25 s on 16 vCPUs (AMD EPYC).", "r²SCAN single point with electric field gradients (6 atoms, 1,134 k-points, 800 eV cutoff): 47 s on 4 vCPUs (AMD EPYC).", "Together these used 9.8 vCPU-minutes."]}}